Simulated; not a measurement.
{"formula": "CaMg7", "space_group": "Fm-3m", "property": "electric field gradients and quadrupole couplings", "method": {"name": "r²SCAN", "program": "dft", "known_error": "In our tests on 74 crystals, 83 quadrupole couplings of various elements lay typically 10% from the measured ones, and within 25% four times in five, though small ones can be far off."}, "notes": ["The gradients are for atoms at rest. Vzz is the tensor's principal value of largest size. A coupling is the size of eQVzz/h, for the isotope's tabulated quadrupole moment Q (Stone, IAEA, INDC(NDS)-0833, 2021). A site's number counts its element's sites in the structure's order."], "caution": "Some of these results are doubtful; see the notes after them.", "values": {"sites": {"Ca": {"Vzz_1e21_V_per_m2": 0.0}, "Mg1": {"Vzz_1e21_V_per_m2": 0.0}, "Mg2": {"Vzz_1e21_V_per_m2": -0.29, "asymmetry": 0.09, "Vzz_axis": "along ⟨110⟩ (towards a neighbouring Ca)", "isotope": "25Mg", "quadrupole_coupling_size_MHz": 1.4, "highest_NQR_line_MHz": 0.421}}}, "structure": {"cell": {"a": 9.297}, "sites": [["Ca", "4a", 0, 0, 0], ["Mg", "4b", 0.5, 0.5, 0.5], ["Mg", "24d", 0, 0.25, 0.25]], "relaxed_in": "r²SCAN", "starting_structure": "a calculated one from the Alexandria database"}, "ground_state": {"method": "r²SCAN", "program": "dft", "energy_above_hull_meV_per_atom": 92, "magnetic_order": "none"}, "notes_on_the_results": {"notes": ["At Mg2, a coarser mesh of k-points changes the gradient by 5%.", "The remaining notes are on the crystal's structure and ground state.", "Another structure of this formula, one from the Materials Project in space group P-6m2, lies 26 meV per atom below the crystal."]}, "run_times": {"this_property": ["r²SCAN single point with electric field gradients, 2 runs (8 atoms): 8 s (2,000 k-points) and 10 s (1,024 k-points) on 4 vCPUs."]}}